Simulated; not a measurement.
{"what": "Modifying a surface, as before an etch: S replaced by O, on a monolayer of WS₂", "coverage": "4 exchanges in the cell, which is 2.9 per nm², or 1/4 for each (1×1) cell of the unreconstructed face", "series": "The coverage changes, through 1, 4, 8, 12 and 16 in the cell.", "method": "Plane-wave PAW DFT in our DFT code, with a smooth cutoff centred on 570 eV, a Γ-centred 3×3 mesh, a dipole correction, and Gaussian smearing of 0.02 eV, extrapolated to zero. Slabs and gases were relaxed in r²SCAN+rVV10. RPBE, rev-vdW-DF2 and HSE06 are single points on the r²SCAN+rVV10 structures and lattice, and of those only rev-vdW-DF2 has dispersion. The cell keeps the untreated lattice, so a modified layer can be strained. Energies have no zero-point, thermal or spin–orbit terms, and none is a barrier. Each slab's energy had a search for lower electronic states, spin-polarised ones included (a lighter one in HSE06). Each gas is the lowest of a few shapes, in each functional's own lowest spin, which needn't be the measured ground state.", "starting_surface": "W₁₆S₃₂, over 139.3 Å². The sheet has the bulk crystal's lattice, and its lowest plane of atoms is held.", "search": "Basin hopping with short anneals, on the learned potential PET-MAD-S (1.6), which has no spin, tried 5,096 structures, with the added atoms on the surface, in its bonds and beneath it. The lowest structures on like materials and at a lower coverage (repeated at other sites) were also tried here, first on a learned potential. The surface's own atoms could move, but none was added or lost beyond the exchange, which fixes only the net composition. A structure didn't count if a molecule had come off, if two like added atoms had bonded, if one lay among the held atoms, or if it stood over 6 Å above the starting top. DFT calculated 11 of them and relaxed 11, with PET-MAD-S choosing the optimiser's steps. The lowest in this cell needn't be the real surface's form, nor one that it can reach.", "known_errors": "This surface's values haven't been checked against measurements. On elemental metals, r²SCAN+rVV10 overbound 14 measured adatoms by a mean 12% of their bonds (0.41 eV), and RPBE erred by 5%. Against nine measured enthalpies of reactions among main-group gases, the bare electronic energies were off by a mean 2% (0.16 eV) in r²SCAN+rVV10, 8% in RPBE, 5% in rev-vdW-DF2 and 2% in HSE06. Against four of tungsten's fluorides, which also lack spin–orbit coupling, r²SCAN+rVV10 overbound by a mean 7% (0.9 eV). Removal energies haven't been checked against measurements, and aren't etch rates. They can jump by several eV between coverages, with how well the hole heals. Of about 1,600 whose remaining atoms another calculation also reached, a fifth were over 10% lower with the rest in its lowest known form. RPBE's removal energies can be far below the others'. In one test each on Si, TiN and HfO₂, relaxing the slabs in RPBE at its own volume raised them by 1, 5 and 19% (up to 0.65 eV), which closed under a fifth of that difference. A second search, twice as hard and from another seed, ended over 0.05 eV a cell above or below the first in 3 of 78 plain overlayers, and in 33 of 76 rebuilt layers. Those 33 differed by a median 3% of the mean reaction energy (0.04 eV), and four by over 10%. On the same structures and one k-point, VASP differed from our DFT code by a mean 0.7% in both 173 reaction energies (0.01 eV) and 100 removal energies (0.03 eV).", "lowest_structure_in_r²SCAN+rVV10": "The added atoms lie on the surface, and break none of its back bonds.", "reaction_energies_eV (negative is downhill)": [{"reaction": "S(surface) + H₂O(g) → O(surface) + H₂S(g)", "mean_from_the_starting_surface": {"r²SCAN+rVV10": 1.02, "RPBE": 0.8, "rev-vdW-DF2": 1.0, "HSE06": 1.25}, "methods_on_its_sign": "they agree", "mean_from_1_to_4_in_the_cell": {"r²SCAN+rVV10": 1.04, "RPBE": 0.82, "rev-vdW-DF2": 1.02, "HSE06": 1.27}}, {"reaction": "S(surface) + 1/2 O₂(g) → O(surface) + 1/2 S₂(g)", "mean_from_the_starting_surface": {"r²SCAN+rVV10": -0.65, "RPBE": -0.79, "rev-vdW-DF2": -0.65, "HSE06": -0.42}, "methods_on_its_sign": "they agree"}], "taking_off_an_atom": {"about": "The energy to take one atom of the surface into the gas, alone or with ligands from within 5 Å. PET-MAD-S ranked up to 12 unlike atoms that have enough within that reach, mostly with only their own and the nearest others, and DFT relaxed what the easiest of those left behind. That had no further search, so each value is an upper bound on its reaction's energy in this cell. A lone atom was taken from a modified site. Bonds and moves are net changes, since a like atom can drop into the hole. Only these products were tried.", "from_this_surface": [{"leaves_as": "WO₃(g)", "its_unpaired_electrons_in_r²SCAN+rVV10": 0, "energy_eV": {"r²SCAN+rVV10": 16.51, "RPBE": 13.2, "rev-vdW-DF2": 15.4, "HSE06": 16.16}, "methods_on_the_sign": "they agree", "bonds_cut": {"W–S": 6, "W–O": 9}, "its_ligands": "It had none of its 3 ligands, and took 3 from other atoms.", "atoms_tried": 1, "largest_move_of_the_rest_Å": 0.29}, {"leaves_as": "SO₂(g)", "its_unpaired_electrons_in_r²SCAN+rVV10": 0, "energy_eV": {"r²SCAN+rVV10": 9.84, "RPBE": 7.65, "rev-vdW-DF2": 9.29, "HSE06": 9.12}, "methods_on_the_sign": "they agree", "bonds_cut": {"W–S": 3, "W–O": 6}, "its_ligands": "It had none of its 2 ligands, and took 2 from other atoms.", "atoms_tried": 2, "largest_move_of_the_rest_Å": 0.15}], "from_the_starting_surface": [{"leaves_as": "S(g)", "its_unpaired_electrons_in_r²SCAN+rVV10": 2, "energy_eV": {"r²SCAN+rVV10": 6.28, "RPBE": 5.3, "rev-vdW-DF2": 6.19, "HSE06": 6.06}, "methods_on_the_sign": "they agree", "bonds_cut": {"W–S": 3}, "atoms_tried": 1, "largest_move_of_the_rest_Å": 0.06}]}, "the_modified_layer": {"about": "All in r²SCAN+rVV10, as means over each group. For the surface's own atoms, two numbers are the values before and after the modification. Bonds are judged by distance. A back bond joins two of the starting surface's atoms, other than H and terminal groups, and counts as broken once it's 25% longer or another atom has gone into it. ICOHP (more negative for a stronger covalent bond, and not a bond energy) and the bond order ICOBI come from our DFT code's own, still provisional projection, and compare only between bonds of the same elements. Bader's charges are left out where their basins are in doubt. Löwdin's depend on the projection, and show only trends.", "added_atoms": [{"atoms": "4 O, bonded to 3 W", "height_over_those_Å": 1.1, "Bader_charge_e": -1.11, "Löwdin_charge_e": -0.63, "O–W": {"length_Å": 2.092, "ICOHP_eV": -4.04, "ICOBI": 0.55}}], "lowest_and_highest_added_atom_over_the_starting_top_Å": [-0.47, -0.46], "mean_distance_to_the_nearest_like_added_atom_Å": {"O": 5.49}, "the_surface's_atoms": [{"atoms": "12 W, bonded to 1 O of the added atoms", "rise_Å": 0.0, "Bader_charge_e": [1.46, 1.59], "change_of_Löwdin_charge_e": 0.16, "back_bonds_an_atom": {"before": 6.0, "kept": 5.0, "lost_in_the_exchange": 1.0}, "kept_back_bonds": {"to": "S", "length_Å": [2.407, 2.414], "ICOHP_eV": [-3.75, -3.75], "ICOBI": [0.654, 0.662]}}], "broken_back_bonds_in_the_cell": 0}, "levels_eV": {"about": "The edges are the highest filled and lowest empty levels on the mesh, from the vacuum over the top face.", "edges": {"r²SCAN+rVV10": {"before": {"whole_slab": [-5.95, -3.98]}, "after": {"whole_slab": [-5.86, -4.38]}}, "HSE06": {"before": {"whole_slab": [-6.12, -3.79]}, "after": {"whole_slab": [-6.1, -4.21]}}}, "rise_of_the_vacuum_level_over_the_held_atoms'_potential": {"r²SCAN+rVV10": 0.26, "RPBE": 0.25, "rev-vdW-DF2": 0.25, "HSE06": 0.29}}, "other_structures": {"others_that_r²SCAN+rVV10_relaxed_to_within_0.01_to_0.2_eV_a_cell": 8}, "structure": {"about": "Relaxed in r²SCAN+rVV10, in Cartesian Å, and without its 0 deepest atoms.", "cell": [[12.682, 0.0, 0.0], [-6.341, 10.983, 0.0], [0.0, 0.0, 23.0]], "added": ["O 9.51 3.66 4.67", "O 4.76 6.41 4.67", "O 0.00 9.16 4.67", "O 1.58 0.92 4.66"], "others": ["S 7.93 0.92 5.15", "S -1.58 6.41 5.15", "S 6.34 9.16 5.14", "S 3.17 3.66 5.14", "S 7.91 6.38 5.14", "S 3.16 9.13 5.14", "S 6.36 3.69 5.14", "S 1.60 6.44 5.14", "S -3.15 9.18 5.14", "S 11.12 0.95 5.14", "S -0.01 3.63 5.14", "S 4.74 0.89 5.14", "W -3.17 7.33 3.58", "W 6.34 1.83 3.58", "W 4.75 10.07 3.58", "W 1.58 4.58 3.58", "W 1.55 10.04 3.57", "W 6.30 7.30 3.57", "W 9.52 1.88 3.57", "W 0.00 7.37 3.57", "W -1.62 4.55 3.57", "W 4.76 4.63 3.57", "W 7.97 4.55 3.57", "W 3.21 7.30 3.57", "W -4.75 10.12 3.57", "W -1.54 10.05 3.57", "W 3.13 1.81 3.57", "W 0.04 1.81 3.57", "S 7.93 0.92 2.01", "S 7.93 6.41 2.01", "S 9.51 3.66 2.01", "S 6.34 3.66 2.01", "S 4.76 6.41 2.01", "S -1.58 6.41 2.01", "S 3.17 9.15 2.01", "S 0.00 9.15 2.01", "S 1.59 6.41 2.01", "S -3.17 9.15 2.01", "S 11.10 0.92 2.01", "S 6.34 9.15 2.01", "S 0.00 3.66 2.01", "S 3.17 3.66 2.01", "S 4.76 0.92 2.01", "S 1.59 0.92 2.00"]}, "run_times": ["r²SCAN+rVV10 relaxation of the starting surface in our DFT code, with other functionals' single points (48 atoms): 1,010 s on 16 vCPUs (AMD EPYC 9755).", "r²SCAN+rVV10 relaxations of a gas in our DFT code, with other functionals' single points, 7 runs (1 to 4 atoms): 143 to 800 s each on 8 vCPUs (AMD EPYC, Intel Xeon).", "r²SCAN+rVV10 relaxations with the treatment undone, in our DFT code (48 atoms): 180 s on 16 vCPUs (AMD EPYC 9755).", "r²SCAN+rVV10 relaxations of the surfaces that products leave behind, in our DFT code, with other functionals' single points, 2 runs (44 to 47 atoms): 1,300 to 6,205 s each on 16 vCPUs (AMD EPYC 9755, Intel Xeon 6975P-C).", "HSE06 single points in our DFT code, from r²SCAN+rVV10's states, 2 runs (44 to 47 atoms): 56 to 87 s each on one H100.", "basin hopping on the learned potential PET-MAD-S (1.6), 2 runs (48 atoms): 2,066 to 2,500 s each on 16 vCPUs (AMD EPYC 9755).", "r²SCAN+rVV10 relaxations of a coverage's candidates in our DFT code, with other functionals' single points (48 atoms): 8,926 s on 16 vCPUs (AMD EPYC 9755).", "relaxations with a learned potential, and not DFT, 2 runs (48 atoms): 1 s each on one shared H100."]}